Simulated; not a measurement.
{"formula": "FeSn3Se", "space_group": "Pm-3m", "property": "orbital make-up of the electronic states", "method": {"name": "r²SCAN, with Löwdin's projections of the states", "program": "our DFT code", "known_error": "In our tests on 61 crystals, our DFT code and VASP agreed within 0.05 eV on a centre and 1 point on a share nine times in ten, but another choice of orbitals often changes a share by 10 to 60% of itself, and typically moves a centre by 0.1 eV, or by 0.3 for an early metal's d and 0.7 for a metal's p."}, "notes": ["Our DFT code projects the states on free atoms' orbitals, made orthogonal by Löwdin's method, and our own script averages over energy, so counts and shares are approximate.", "A shell's centre is the mean energy of the middle 80% of its filled states, over all its element's atoms, and its marks are the means around their 10% and 90% points. Its count includes its share of the bonds, so a formally empty shell has one too.", "Energies are from the valence-band top, and states are counted down to −12 eV, or −17 for Sn 5s, Sn 5p and Se 4p. A shell may have gaps between its marks, so its centre is a mean and needn't be a level. Weight in a distant band can pull a mark far out, and the centre too.", "The shares of the highest filled and the lowest empty state are means over any states that are degenerate with them. Those within 0.3 eV can differ, since a flatter band nearby can outweigh that state.", "The rest of the states lies in shells that aren't named, such as most elements' outer s, or in no orbital, as between the atoms. Most metals' empty p shells aren't projected on, so their neighbours' counts and shares take in part of that weight.", "These states are calculated without spin–orbit coupling, which would split Se 4p and Sn 5p.", "The remaining notes are on the crystal's structure and ground state.", "r²SCAN puts the magnetic metals Cr, Fe and Co too low in energy beside many of their compounds, so this crystal's energy above the hull may be too high."], "structure": {"cell": {"a": 4.885}, "sites": [["Fe", "1a", 0, 0, 0], ["Sn", "3d", 0.5, 0, 0], ["Se", "1b", 0.5, 0.5, 0.5]], "relaxed_in": "r²SCAN", "starting_structure": "a calculated one from the Alexandria database"}, "values": {"filled_shells": {"Fe 3d": {"electrons_per_atom": 7.2, "centre_eV": -1.32, "lower_mark_eV": -3.0, "upper_mark_eV": -0.6}, "Sn 5s": {"electrons_per_atom": 1.6, "centre_eV": -6.69, "lower_mark_eV": -9.0, "upper_mark_eV": -2.8}, "Sn 5p": {"electrons_per_atom": 2.2, "centre_eV": null, "lower_mark_eV": null, "upper_mark_eV": -0.9}, "Se 4p": {"electrons_per_atom": 4.7, "centre_eV": -1.6, "lower_mark_eV": -4.1, "upper_mark_eV": -0.5}}, "shares_within_0.3_eV_of_the_valence_band_top_percent": {"Se 4p": 53, "Sn 5p": 34, "Fe 3d": 10, "Sn 5s": 1, "the rest": 2}, "shares_within_0.3_eV_of_the_conduction_band_bottom_percent": {"Fe 3d": 43, "Sn 5p": 43, "Sn 5s": 7, "Se 4p": 2, "the rest": 6}, "shares_of_the_highest_filled_state_percent": {"Se 4p": 58, "Sn 5p": 40, "the rest": 2}, "shares_of_the_lowest_empty_state_percent": {"Sn 5p": 95, "the rest": 5}}, "ground_state": {"method": "r²SCAN", "program": "our DFT code", "energy_above_hull_meV_per_atom": 220, "magnetic_order": "none"}, "notes_on_the_results": {"notes": ["Part of Sn 5p lies far down, among the s bands, which pull its lower mark down to −7.9 eV, and can pull its centre too, which comes out at −3.00 eV, so neither is given as a value.", "The remaining notes are on the crystal's structure and ground state.", "At its size, the gap in r²SCAN is typically 20 to 40% too narrow, by our tests, and can be under half the real one."]}, "run_times": {"this_property": ["Our DFT code, r²SCAN single point with density of states (5 atoms, 6×6×6 k-mesh, 12×12×12 k-mesh for the density of states): 20 s on 4 vCPUs (Intel Xeon)."]}}